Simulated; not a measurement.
{"formula": "Sc4Ir2Au", "space_group": "R-3m", "property": "relaxed structure and formation energy", "method": {"name": "r²SCAN", "program": "dft", "known_error": "On alloys and other crystals with few anions or none in our tests, it missed measured formation enthalpies by 0.05 eV per atom and volumes by 1.5% on average. Its competing phases and elements may have used any of our builds. Put on one zero, their energies agreed within 0.13 meV per atom in nine of ten, but about one magnetic run in fifty ended in another state."}, "notes": ["A learned potential took the relaxation's first steps, and DFT finished it. No distortion of lower symmetry was looked for, except any that an order of spins or orbitals brings, so the crystal may be unstable against one.", "The values with spin–orbit coupling rest on a further run, with no atom moved. All the others leave it out.", "The hull is built from a list of measured and predicted phases of these elements, in the same method. Most of those were relaxed by a learned potential and then loosely by DFT, which in a few left the potential's cell as it was.", "In our tests the cohesive energies of 22 transition metals missed by 0.4 eV per atom on average, and a compound carries its elements' errors in proportion.", "The states at the Fermi level are averaged over about 0.1 eV.", "A label such as Sc1 counts that element's sites, in the structure's order.", "The formation energy is relative to hcp Sc (ferromagnetic in r²SCAN, unlike the real metal; the moments lower that metal by about 40 meV per Sc atom), fcc Ir and fcc Au.", "Our list of phases has no other structure of this formula, so none was compared."], "values": {"formation_energy_eV_per_atom": -0.926, "energy_above_hull_meV_per_atom": 21, "cohesive_energy_eV_per_atom": 5.75, "band_gap_eV": 0.0, "states_at_fermi_level_per_eV_per_atom": 0.45, "unenhanced_sommerfeld_coefficient_mJ_per_K2_per_mol_of_atoms": 1.06, "density_g_per_cm3": 9.39, "volume_Å3_per_atom": 19.23, "magnetic_order": "none", "formation_energy_with_spin_orbit_eV_per_atom": -0.931, "band_gap_with_spin_orbit_eV": 0.0, "states_at_fermi_level_with_spin_orbit_per_eV_per_atom": 0.41, "dimensions_of_bonding": 3, "is_polar": false, "nearest_neighbours_Å": {"Sc–Ir": 2.7, "Sc–Au": 2.86}, "neighbours": {"Sc1": "4 Ir (1 at 2.70 and 3 at 2.85 Å), 1 Au at 2.88 Å and 6 Sc (3 at 3.11 and 3 at 3.21 Å)", "Sc2": "4 Ir (3 at 2.75 and 1 at 2.88 Å), 3 Au at 2.86 Å and 6 Sc (3 at 3.21 and 3 at 3.40 Å)", "Ir": "8 Sc at 2.70 to 2.88 Å and 3 Au at 3.21 Å", "Au": "8 Sc (6 at 2.86 and 2 at 2.88 Å) and 6 Ir at 3.21 Å"}, "lowest_mixture_of_other_formulas": [{"formula": "ScIr", "space_group": "Pm-3m", "share_of_atoms": 0.571, "formation_energy_eV_per_atom": -1.122, "structure_is_from": "the Materials Project"}, {"formula": "Sc2Au", "space_group": "Pnma", "share_of_atoms": 0.429, "formation_energy_eV_per_atom": -0.715, "structure_is_from": "the Materials Project"}], "energy_above_that_mixture_meV_per_atom": 21}, "structure": {"cell": {"a": 4.586, "c": 22.172}, "sites": [["Sc", "6c", 0, 0, 0.1299], ["Sc", "6c", 0, 0, 0.3815], ["Ir", "6c", 0, 0, 0.2515], ["Au", "3a", 0, 0, 0]], "relaxed_in": "r²SCAN", "before_relaxation": {"source": "a calculated one from the Alexandria database", "space_group": "R-3m", "cell": {"a": 4.615, "c": 22.237}, "sites": [["Sc", "6c", 0, 0, 0.1301], ["Sc", "6c", 0, 0, 0.3819], ["Ir", "6c", 0, 0, 0.2516], ["Au", "3a", 0, 0, 0]]}}, "notes_on_the_results": {"notes": ["No lower state came from starting with parallel spins."]}, "run_times": {"relaxation_and_ground_state": ["The learned potential PET-MAD, first guess at the structure, which DFT may not use (7 atoms): 19 s on 4 vCPUs (AMD EPYC).", "r²SCAN single point, 5 runs (7 atoms): from 7 s (256 k-points, light settings) to 23 s (864 k-points) on 4 vCPUs (AMD EPYC), summing to 61 s.", "r²SCAN relaxation (7 atoms, 256 k-points, 5 steps): 17 s on 4 vCPUs (AMD EPYC).", "r²SCAN single point with band energies (7 atoms, 392 k-points, bands at 168 k-points): 23 s on 4 vCPUs (AMD EPYC).", "r²SCAN single point with density of states (7 atoms, 196 k-points, 1,568-point k-mesh for the density of states): 12 s on 4 vCPUs (AMD EPYC).", "r²SCAN+SOC single point with density of states (7 atoms, 196 k-points, 1,568-point k-mesh for the density of states): 20 s on 16 vCPUs (AMD EPYC).", "Together these used 14 vCPU-minutes."]}}